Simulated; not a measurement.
{"formula": "TiSnF6", "space_group": "C2/c", "property": "Mössbauer parameters", "of": {"nucleus": "119Sn"}, "method": {"name": "r²SCAN", "program": "dft", "known_error": "In our tests its isomer shifts missed 27 measured ones by 0.12 mm/s on average, and its splittings were typically a quarter off, and too large for tin(II)."}, "notes": ["The parameters are for atoms at rest. Velocities are for the γ ray of 23.87 keV. The splitting has the sign of eQVzz, for the excited level's tabulated quadrupole moment Q of −132 mb (Stone, IAEA, INDC(NDS)-0833, 2021).", "The isomer shift is against CaSnO₃ or SnO₂, from the density at the nucleus by a straight line that is fitted to the measured shifts of 27 sites. How well it ranks similar crystals hasn't been tested.", "Spin–orbit coupling is left out, which can move the gradients at and beside Sn. In our tests it moved some heavy elements' by next to nothing, and Bi's in Bi₂Se₃ by over half.", "The remaining notes are on the crystal's structure and ground state.", "The gap of a halide in r²SCAN is typically 25 to 35% too narrow, by our tests."], "caution": "The crystal's structure or ground state is in some doubt; see the notes after the results.", "structure": {"cell": {"a": 9.748, "b": 5.015, "c": 9.907, "beta": 103.46}, "sites": [["Ti", "4c", 0.25, 0.25, 0], ["Sn", "4e", 0, 0.2419, 0.25], ["F", "8f", 0.0925, 0.417, 0.8781], ["F", "8f", 0.1435, 0.0523, 0.4975], ["F", "8f", 0.1868, 0.3753, 0.1545]], "relaxed_in": "r²SCAN", "starting_structure": "a guess, made by putting other elements into another crystal's structure, and relaxing or resizing it with learned potentials"}, "values": {"sites": {"Sn": {"isomer_shift_mm_per_s": 4.09, "quadrupole_splitting_mm_per_s": 0.99, "Vzz_1e21_V_per_m2": -11.9, "asymmetry": 0.1, "Vzz_axis": "along b"}}}, "ground_state": {"method": "r²SCAN", "program": "dft", "energy_above_hull_meV_per_atom": 7, "magnetic_order": "none"}, "notes_on_the_results": {"notes": ["By Löwdin's projections, Sn's valence shell holds 1.86 s and 0.92 p electrons, of which the p orbital along the axis of Vzz holds 0.38 electrons, and the two across it 0.27 each on average. These counts move charge from anions to cations, so they compare only between sites with like neighbours, and to about 0.03 electron. In our tests an imbalance of under 0.2 electron followed the gradient poorly. In a few test crystals an s electron was worth about +3.6 mm/s of shift, and a p electron −0.4.", "The remaining notes are on the crystal's structure and ground state.", "The crystal lies 7 meV per atom above another structure of this formula, one from our own calculations in space group P-1."]}, "run_times": {"this_property": ["r²SCAN single point with electric field gradients (16 atoms, 180 k-points): 8 s on 16 vCPUs (AMD EPYC).", "r²SCAN single point (16 atoms, 180 k-points): 9 s on 16 vCPUs (AMD EPYC).", "Together these used 4.5 vCPU-minutes."]}}